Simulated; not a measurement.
{"material": "amorphous Sr₀.₈Hf₀.₂O₁.₂ on InGaP₂", "family": "amorphous insulators on silicon, germanium and other cubic channels", "design": {"channel": "InGaP2", "host": "Sr", "guest": "Hf", "share": 0.2, "nitrogen": 0}, "what": "one periodic stack of amorphous Sr₀.₈Hf₀.₂O₁.₂ and InGaP₂(001), with two interfaces", "formula": "Ga24Hf12In24Sr48O84P40", "method": "A stack is periodic, with two abrupt interfaces on InGaP₂(001), and has no native oxide, interlayer, hydrogen or fixed charge. Both of the channel's faces end in Ga and In. The insulator has just enough extra anions to take the electrons of the faces' cut bonds. The channel is an unstrained, ordered cell of eight atoms, and not a random alloy. The insulator was melted and quenched between the faces by the learned potential PET-MAD, with every mass set to 25 u, under restraints that keep the channel whole, its back bonds free of anions, the anions apart and the film unpolarised. Then r²SCAN relaxed it for up to about eight steps at one k-point, with the channel's inner planes held, and lined up the two sides by the potentials at their atoms. The insulator's edges are medians over 6 cells of the glass alone, which PET-MAD quenched and r²SCAN relaxed. They are from PBE0 with 1/ε∞ of exact exchange, in one snapshot of PET-MAD's zero-point and 300 K vibrations. The channel's edges are HSE06's at r²SCAN's lattice, with the valence edge raised as spin–orbit coupling raises r²SCAN's. The code is our DFT code, but for the channel's lattice and spin–orbit shift and the glass's ε∞, which are VASP's.", "check_against_measurements": {"summary": "This method failed its check, against internal photoemission from one group on 12 channels and photoemission from seven groups on silicon. Between channels, a change in the insulator's conduction edge over the channel's valence edge was 0.68 eV off (root mean square), where 0.5 was allowed and predicting no change gives 0.70. A change of insulator was 0.69 eV off for electrons, against 0.64, and 0.87 for holes, against 0.92. Without silica, both were about twice as far off as predicting no change. Against internal photoemission, the conduction edges of insulators other than silica lay 0.5 eV too low on silicon, on average, and 0.5 eV too high on germanium. Barriers for holes were 0.7 eV too high on average, and Al₂O₃'s and HfO₂'s on silicon 0.9 to 2.3 eV too high. Nine of the alloy channels weren't compared, SiGe among them. The channel's gap, which the barrier for electrons subtracts, is unchecked, as are the density, the permittivity and the bonds.", "properties": {}}, "caveats": ["The potential feels no long-range field, and it sets where the ions near the interface end up, and so the interface's dipole. Melting eight pairs again in r²SCAN moved their mean barriers by up to 0.7 eV, and the standard errors leave that out.", "A stack has a gap if r²SCAN gives it over 0.3 eV at its one k-point. The others are averaged in, and the mean is unsound if they are the majority.", "By our own rule, a cell is partly crystallised if its cations' strongest Bragg peak is over half a perfect crystal's. Glassy ones have 0.15 to 0.4 of it, and some lie between.", "The hybrid's gaps of these glasses can miss those of real films by about 2 eV either way. Silica's is 9.9 eV against a measured 8.9 (Afanas'ev and Stesmans, 2000)."], "this_stack": {"electron_barrier_ev": 1.557, "hole_barrier_ev": 1.516, "r2scan_gap_at_one_k_point_ev": 1.821}, "mean_of_all_stacks": {"electron_barrier_ev": 1.341, "hole_barrier_ev": 1.735, "percent_with_a_gap": 100.0}, "partly_crystallised": false, "strongest_bragg_peak_of_the_cations": 0.148, "mean_atom_of_the_channel_faces": {"bonds_to_insulator_anions": 2.125, "bonds_to_insulator_cations": 0.0, "bonds_along_the_face": 0.0, "share_with_under_four_bonds": 0.125}, "largest_force_left_ev_angstrom": 0.068, "quench_ps": 13.8, "structure_from_learned_potential": {"lattice_angstrom": [[11.355, 0.0, 0.0], [0.0, 11.355, 0.0], [0.0, 0.0, 38.3]], "sites_fractional": [["Ga", 0.9943, 0.0004, 0.3637], ["In", 0.2378, 0.2017, 0.3795], ["Ga", 0.0336, 0.5046, 0.3709], ["In", 0.2636, 0.7862, 0.3725], ["Ga", 0.5096, 0.9922, 0.3679], ["In", 0.7044, 0.2308, 0.3711], ["Ga", 0.5296, 0.5207, 0.3735], ["In", 0.803, 0.7643, 0.3743], ["P", 0.1308, 0.3585, 0.3383], ["P", 0.3871, 0.1214, 0.3349], ["P", 0.1155, 0.8752, 0.3303], ["P", 0.3936, 0.6384, 0.3384], ["P", 0.6042, 0.3781, 0.3331], ["P", 0.8762, 0.1391, 0.3349], ["P", 0.6341, 0.8647, 0.3365], ["P", 0.9012, 0.6192, 0.3336], ["Ga", 0.002, 0.2545, 0.2977], ["In", 0.2528, 0.003, 0.2956], ["Ga", 0.0027, 0.7481, 0.2951], ["In", 0.2564, 0.5022, 0.3], ["Ga", 0.4938, 0.25, 0.2962], ["In", 0.752, 0.0015, 0.297], ["Ga", 0.5059, 0.752, 0.2978], ["In", 0.752, 0.5009, 0.2976], ["P", 0.1144, 0.125, 0.2594], ["P", 0.3856, 0.375, 0.2594], ["P", 0.1144, 0.625, 0.2594], ["P", 0.3856, 0.875, 0.2594], ["P", 0.6144, 0.125, 0.2594], ["P", 0.8856, 0.375, 0.2594], ["P", 0.6144, 0.625, 0.2594], ["P", 0.8856, 0.875, 0.2594], ["Ga", 0.0, 0.0, 0.2224], ["In", 0.25, 0.25, 0.2224], ["Ga", 0.0, 0.5, 0.2224], ["In", 0.25, 0.75, 0.2224], ["Ga", 0.5, 0.0, 0.2224], ["In", 0.75, 0.25, 0.2224], ["Ga", 0.5, 0.5, 0.2224], ["In", 0.75, 0.75, 0.2224], ["P", 0.1144, 0.375, 0.1853], ["P", 0.3856, 0.125, 0.1853], ["P", 0.1144, 0.875, 0.1853], ["P", 0.3856, 0.625, 0.1853], ["P", 0.6144, 0.375, 0.1853], ["P", 0.8856, 0.125, 0.1853], ["P", 0.6144, 0.875, 0.1853], ["P", 0.8856, 0.625, 0.1853], ["Ga", 0.0, 0.25, 0.1482], ["In", 0.25, 0.0, 0.1482], ["Ga", 0.0, 0.75, 0.1482], ["In", 0.25, 0.5, 0.1482], ["Ga", 0.5, 0.25, 0.1482], ["In", 0.75, 0.0, 0.1482], ["Ga", 0.5, 0.75, 0.1482], ["In", 0.75, 0.5, 0.1482], ["P", 0.1144, 0.125, 0.1112], ["P", 0.3856, 0.375, 0.1112], ["P", 0.1144, 0.625, 0.1112], ["P", 0.3856, 0.875, 0.1112], ["P", 0.6144, 0.125, 0.1112], ["P", 0.8856, 0.375, 0.1112], ["P", 0.6144, 0.625, 0.1112], ["P", 0.8856, 0.875, 0.1112], ["Ga", 0.9985, 0.998, 0.0748], ["In", 0.2526, 0.2473, 0.0737], ["Ga", 1.0, 0.5016, 0.0751], ["In", 0.2546, 0.7456, 0.0723], ["Ga", 0.4983, 0.0027, 0.0723], ["In", 0.7477, 0.2515, 0.0767], ["Ga", 0.497, 0.5091, 0.0741], ["In", 0.7396, 0.7581, 0.0714], ["P", 0.1259, 0.3881, 0.0382], ["P", 0.3734, 0.1136, 0.0341], ["P", 0.1095, 0.8712, 0.0358], ["P", 0.4016, 0.6376, 0.0328], ["P", 0.6132, 0.3781, 0.0408], ["P", 0.8841, 0.1286, 0.041], ["P", 0.6194, 0.9015, 0.0298], ["P", 0.8676, 0.6063, 0.037], ["Ga", 0.0095, 0.2514, 0.0086], ["In", 0.2282, 0.9963, 0.9919], ["Ga", 0.9808, 0.7412, 0.0081], ["In", 0.2802, 0.4873, 0.0005], ["Ga", 0.4945, 0.2545, 0.0067], ["In", 0.7424, 0.0635, 0.9942], ["Ga", 0.4914, 0.8086, 0.9883], ["In", 0.7714, 0.4406, 0.9985], ["O", 0.5058, 0.5195, 0.5598], ["Hf", 0.3144, 0.9515, 0.8015], ["Sr", 0.1659, 0.7367, 0.9372], ["O", 0.4513, 0.9673, 0.6946], ["Hf", 0.4022, 0.556, 0.5201], ["Sr", 0.9927, 0.6007, 0.8341], ["Sr", 0.7208, 0.8973, 0.5981], ["O", 0.8983, 0.9157, 0.3942], ["O", 0.2961, 0.611, 0.6388], ["O", 0.6068, 0.735, 0.6241], ["O", 0.6914, 0.437, 0.9505], ["O", 0.1584, 0.9759, 0.938], ["Sr", 0.7253, 0.5589, 0.5659], ["O", 0.1447, 0.6102, 0.467], ["O", 0.9634, 0.0761, 0.4613], ["O", 0.6033, 0.0954, 0.3962], ["Hf", 0.4193, 0.0117, 0.5667], ["O", 0.4105, 0.8612, 0.5411], ["Sr", 0.9617, 0.0119, 0.7635], ["O", 0.785, 0.7564, 0.5532], ["Sr", 0.2099, 0.3325, 0.64], ["Sr", 0.6718, 0.28, 0.627], ["Sr", 0.9371, 0.2852, 0.5592], ["Sr", 0.7568, 0.014, 0.4389], ["O", 0.9184, 0.9384, 0.6275], ["O", 0.9795, 0.0586, 0.8855], ["Hf", 0.0918, 0.9802, 0.4413], ["Sr", 0.4529, 0.2983, 0.5609], ["Sr", 0.1419, 0.7427, 0.7609], ["Sr", 0.9666, 0.7291, 0.5857], ["Sr", 0.4806, 0.2296, 0.8523], ["O", 0.1385, 0.611, 0.3912], ["O", 0.9536, 0.7962, 0.7978], ["O", 0.7448, 0.9881, 0.7674], ["O", 0.802, 0.8552, 0.8731], ["O", 0.0288, 0.8356, 0.4682], ["Sr", 0.0607, 0.5338, 0.5203], ["Sr", 0.5062, 0.5403, 0.9481], ["O", 0.2913, 0.1952, 0.8786], ["O", 0.6155, 0.1912, 0.9773], ["O", 0.2797, 0.71, 0.7102], ["O", 0.3565, 0.8743, 0.9697], ["Sr", 0.3449, 0.0124, 0.9018], ["Sr", 0.6061, 0.132, 0.7729], ["O", 0.8474, 0.026, 0.9507], ["O", 0.7103, 0.1944, 0.4795], ["O", 0.4622, 0.4953, 0.4159], ["O", 0.299, 0.1412, 0.5654], ["O", 0.6967, 0.4956, 0.6283], ["Sr", 0.2669, 0.751, 0.5885], ["O", 0.7498, 0.4945, 0.4671], ["O", 0.7955, 0.5378, 0.6959], ["Sr", 0.5774, 0.3636, 0.4578], ["Sr", 0.236, 0.8036, 0.502], ["Hf", 0.949, 0.8262, 0.6697], ["O", 0.1107, 0.773, 0.6434], ["Sr", 0.9214, 0.4624, 0.6342], ["Sr", 0.9064, 0.285, 0.4594], ["O", 0.7866, 0.7974, 0.6909], ["Sr", 0.4133, 0.1068, 0.647], ["Sr", 0.429, 0.0473, 0.4491], ["Hf", 0.7944, 0.5165, 0.4197], ["O", 0.457, 0.6747, 0.4869], ["Sr", 0.4831, 0.5267, 0.6245], ["O", 0.5614, 0.0648, 0.5934], ["Sr", 0.4343, 0.7926, 0.6587], ["O", 0.4485, 0.3158, 0.6254], ["O", 0.4075, 0.9005, 0.3957], ["O", 0.7384, 0.9917, 0.5345], ["O", 0.5577, 0.1238, 0.9029], ["Hf", 0.6203, 0.272, 0.9271], ["O", 0.6464, 0.7241, 0.7677], ["O", 0.9081, 0.3364, 0.9807], ["O", 0.6986, 0.2741, 0.5602], ["O", 0.1763, 0.58, 0.8029], ["Sr", 0.7557, 0.0736, 0.8757], ["O", 0.3042, 0.2374, 0.4277], ["O", 0.1131, 0.8434, 0.5543], ["Sr", 0.9149, 0.3933, 0.9173], ["O", 0.5965, 0.8989, 0.4575], ["O", 0.0023, 0.9652, 0.7007], ["O", 0.0419, 0.3408, 0.5037], ["O", 0.9897, 0.402, 0.8547], ["O", 0.1147, 0.7032, 0.878], ["O", 0.4941, 0.1152, 0.5211], ["O", 0.1064, 0.0725, 0.3936], ["Sr", 0.6072, 0.8199, 0.5146], ["O", 0.0285, 0.7094, 0.7072], ["Sr", 0.2684, 0.45, 0.4381], ["O", 0.9679, 0.7412, 0.962], ["O", 0.207, 0.1347, 0.6628], ["O", 0.9184, 0.4739, 0.7743], ["Sr", 0.129, 0.0308, 0.5937], ["O", 0.3883, 0.4016, 0.4973], ["O", 0.003, 0.2039, 0.7955], ["O", 0.9352, 0.5135, 0.5718], ["O", 0.0289, 0.2765, 0.6149], ["O", 0.2694, 0.5465, 0.9493], ["O", 0.8748, 0.6839, 0.6386], ["O", 0.2268, 0.0072, 0.4718], ["Hf", 0.0561, 0.699, 0.4329], ["Sr", 0.7831, 0.8129, 0.9333], ["Sr", 0.2861, 0.6878, 0.8428], ["O", 0.5629, 0.6708, 0.6924], ["O", 0.4005, 0.3542, 0.9804], ["Sr", 0.2231, 0.9694, 0.7025], ["O", 0.8221, 0.2642, 0.6711], ["O", 0.4953, 0.3726, 0.9059], ["O", 0.068, 0.2488, 0.9221], ["O", 0.9604, 0.4509, 0.4118], ["Sr", 0.0215, 0.8789, 0.8565], ["O", 0.1851, 0.9651, 0.7674], ["Sr", 0.9104, 0.3896, 0.7131], ["Hf", 0.1668, 0.6416, 0.6755], ["O", 0.1703, 0.8273, 0.4174], ["O", 0.584, 0.7396, 0.9555], ["O", 0.765, 0.2665, 0.9002], ["Sr", 0.181, 0.1818, 0.5098], ["Sr", 0.8411, 0.661, 0.744], ["Sr", 0.8407, 0.3233, 0.8167], ["O", 0.6644, 0.6087, 0.3918], ["Sr", 0.9425, 0.9405, 0.5201], ["Sr", 0.4634, 0.6554, 0.747], ["Sr", 0.2773, 0.3347, 0.9252], ["Sr", 0.1024, 0.3925, 0.7851], ["Sr", 0.7397, 0.8356, 0.8109], ["O", 0.2534, 0.6091, 0.5398], ["O", 0.6724, 0.2022, 0.8245], ["O", 0.3426, 0.9403, 0.6101], ["Sr", 0.5167, 0.7311, 0.4285], ["O", 0.0938, 0.1347, 0.9859], ["O", 0.7345, 0.3442, 0.4121], ["O", 0.3634, 0.7898, 0.7909], ["Sr", 0.9706, 0.1271, 0.6576], ["O", 0.2554, 0.9153, 0.8489], ["O", 0.0295, 0.1054, 0.5452], ["O", 0.098, 0.4752, 0.6776], ["Hf", 0.713, 0.6477, 0.662], ["Sr", 0.6341, 0.8809, 0.7223], ["Hf", 0.0179, 0.0884, 0.9357], ["O", 0.8794, 0.6804, 0.4205], ["Sr", 0.0927, 0.2089, 0.8573], ["Hf", 0.6651, 0.1419, 0.5268], ["O", 0.4326, 0.0776, 0.8033]]}, "structure_after_r2scan": {"lattice_angstrom": [[11.355, 0.0, 0.0], [0.0, 11.355, 0.0], [0.0, 0.0, 38.3]], "sites_fractional": [["Ga", 0.9918, 0.9975, 0.3638], ["In", 0.2351, 0.1979, 0.379], ["Ga", 0.0318, 0.5036, 0.3703], ["In", 0.2602, 0.7831, 0.3724], ["Ga", 0.5077, 0.9879, 0.3678], ["In", 0.7011, 0.2255, 0.3706], ["Ga", 0.5273, 0.5182, 0.3731], ["In", 0.8, 0.7604, 0.3741], ["P", 0.1297, 0.3565, 0.3378], ["P", 0.3865, 0.1199, 0.3346], ["P", 0.1133, 0.8728, 0.3301], ["P", 0.3925, 0.6377, 0.3379], ["P", 0.6026, 0.3748, 0.3326], ["P", 0.8763, 0.1388, 0.335], ["P", 0.6328, 0.8619, 0.3359], ["P", 0.9, 0.6185, 0.3328], ["Ga", 0.0014, 0.2538, 0.2976], ["In", 0.2512, 0.0014, 0.2958], ["Ga", 0.0014, 0.7471, 0.2949], ["In", 0.2557, 0.5012, 0.3004], ["Ga", 0.4926, 0.2482, 0.2961], ["In", 0.7515, 0.0009, 0.2974], ["Ga", 0.5048, 0.7511, 0.2976], ["In", 0.7503, 0.4992, 0.2979], ["P", 0.1144, 0.125, 0.2594], ["P", 0.3856, 0.375, 0.2594], ["P", 0.1144, 0.625, 0.2594], ["P", 0.3856, 0.875, 0.2594], ["P", 0.6144, 0.125, 0.2594], ["P", 0.8856, 0.375, 0.2594], ["P", 0.6144, 0.625, 0.2594], ["P", 0.8856, 0.875, 0.2594], ["Ga", 0.0, 0.0, 0.2224], ["In", 0.25, 0.25, 0.2224], ["Ga", 0.0, 0.5, 0.2224], ["In", 0.25, 0.75, 0.2224], ["Ga", 0.5, 0.0, 0.2224], ["In", 0.75, 0.25, 0.2224], ["Ga", 0.5, 0.5, 0.2224], ["In", 0.75, 0.75, 0.2224], ["P", 0.1144, 0.375, 0.1853], ["P", 0.3856, 0.125, 0.1853], ["P", 0.1144, 0.875, 0.1853], ["P", 0.3856, 0.625, 0.1853], ["P", 0.6144, 0.375, 0.1853], ["P", 0.8856, 0.125, 0.1853], ["P", 0.6144, 0.875, 0.1853], ["P", 0.8856, 0.625, 0.1853], ["Ga", 0.0, 0.25, 0.1482], ["In", 0.25, 0.0, 0.1482], ["Ga", 0.0, 0.75, 0.1482], ["In", 0.25, 0.5, 0.1482], ["Ga", 0.5, 0.25, 0.1482], ["In", 0.75, 0.0, 0.1482], ["Ga", 0.5, 0.75, 0.1482], ["In", 0.75, 0.5, 0.1482], ["P", 0.1144, 0.125, 0.1112], ["P", 0.3856, 0.375, 0.1112], ["P", 0.1144, 0.625, 0.1112], ["P", 0.3856, 0.875, 0.1112], ["P", 0.6144, 0.125, 0.1112], ["P", 0.8856, 0.375, 0.1112], ["P", 0.6144, 0.625, 0.1112], ["P", 0.8856, 0.875, 0.1112], ["Ga", 0.9976, 0.9984, 0.0748], ["In", 0.2524, 0.2474, 0.0734], ["Ga", 0.9995, 0.5017, 0.075], ["In", 0.2534, 0.7463, 0.0722], ["Ga", 0.4978, 0.0024, 0.072], ["In", 0.7473, 0.2518, 0.0766], ["Ga", 0.4972, 0.5092, 0.0739], ["In", 0.7393, 0.7581, 0.0712], ["P", 0.1244, 0.3873, 0.0378], ["P", 0.3718, 0.1125, 0.0335], ["P", 0.1068, 0.8708, 0.0357], ["P", 0.401, 0.6389, 0.0324], ["P", 0.6115, 0.3771, 0.0406], ["P", 0.8835, 0.1286, 0.0407], ["P", 0.6177, 0.8999, 0.0293], ["P", 0.8656, 0.6048, 0.0368], ["Ga", 0.0077, 0.2513, 0.0077], ["In", 0.2243, 0.9941, 0.9914], ["Ga", 0.9767, 0.7416, 0.0079], ["In", 0.2795, 0.4867, 0.0002], ["Ga", 0.4934, 0.2538, 0.0061], ["In", 0.7385, 0.0644, 0.9943], ["Ga", 0.4864, 0.8058, 0.9879], ["In", 0.7684, 0.4399, 0.9977], ["O", 0.4998, 0.5108, 0.5605], ["Hf", 0.3088, 0.9457, 0.8027], ["Sr", 0.1622, 0.7346, 0.9379], ["O", 0.4469, 0.9618, 0.6949], ["Hf", 0.3991, 0.5493, 0.5204], ["Sr", 0.9885, 0.5964, 0.8343], ["Sr", 0.7153, 0.8916, 0.599], ["O", 0.8927, 0.9131, 0.3932], ["O", 0.292, 0.6059, 0.6397], ["O", 0.6031, 0.7239, 0.624], ["O", 0.6883, 0.4362, 0.9494], ["O", 0.1524, 0.9728, 0.9378], ["Sr", 0.7181, 0.5601, 0.5691], ["O", 0.1384, 0.6045, 0.4665], ["O", 0.9594, 0.0735, 0.4608], ["O", 0.602, 0.0902, 0.3954], ["Hf", 0.4126, 0.0046, 0.5673], ["O", 0.405, 0.855, 0.5412], ["Sr", 0.957, 0.0069, 0.7639], ["O", 0.7818, 0.7546, 0.5538], ["Sr", 0.2037, 0.3247, 0.6405], ["Sr", 0.6659, 0.2721, 0.6282], ["Sr", 0.93, 0.2791, 0.5598], ["Sr", 0.7525, 0.0097, 0.4389], ["O", 0.9139, 0.9311, 0.6282], ["O", 0.9733, 0.0549, 0.8857], ["Hf", 0.0885, 0.9769, 0.4414], ["Sr", 0.4477, 0.2903, 0.5621], ["Sr", 0.137, 0.7366, 0.7616], ["Sr", 0.9615, 0.7222, 0.5865], ["Sr", 0.4743, 0.226, 0.8522], ["O", 0.1352, 0.6114, 0.3902], ["O", 0.9488, 0.79, 0.7987], ["O", 0.7405, 0.982, 0.7672], ["O", 0.7953, 0.8519, 0.8734], ["O", 0.0236, 0.8323, 0.4676], ["Sr", 0.0538, 0.5291, 0.5206], ["Sr", 0.5013, 0.5388, 0.9469], ["O", 0.2874, 0.1907, 0.8792], ["O", 0.6136, 0.1921, 0.9762], ["O", 0.2746, 0.707, 0.7104], ["O", 0.3532, 0.8739, 0.9687], ["Sr", 0.3423, 0.0079, 0.9032], ["Sr", 0.5997, 0.1243, 0.7726], ["O", 0.8417, 0.0265, 0.9504], ["O", 0.7021, 0.1903, 0.4789], ["O", 0.4583, 0.4927, 0.4152], ["O", 0.2925, 0.1344, 0.5663], ["O", 0.6909, 0.4861, 0.6297], ["Sr", 0.2606, 0.7425, 0.5888], ["O", 0.7505, 0.488, 0.466], ["O", 0.7887, 0.5297, 0.6971], ["Sr", 0.5741, 0.3619, 0.4574], ["Sr", 0.2307, 0.7983, 0.5026], ["Hf", 0.9447, 0.8183, 0.6701], ["O", 0.1033, 0.7627, 0.6432], ["Sr", 0.9153, 0.4548, 0.6353], ["Sr", 0.9014, 0.282, 0.4598], ["O", 0.7818, 0.7896, 0.6911], ["Sr", 0.4068, 0.0987, 0.6472], ["Sr", 0.4249, 0.045, 0.4499], ["Hf", 0.7919, 0.5111, 0.4187], ["O", 0.4572, 0.6661, 0.4873], ["Sr", 0.4778, 0.5189, 0.6255], ["O", 0.5529, 0.0575, 0.5945], ["Sr", 0.4293, 0.7858, 0.6591], ["O", 0.442, 0.3083, 0.6262], ["O", 0.405, 0.8968, 0.3949], ["O", 0.7315, 0.9871, 0.5334], ["O", 0.554, 0.1234, 0.9028], ["Hf", 0.6179, 0.2736, 0.9259], ["O", 0.643, 0.7186, 0.7683], ["O", 0.9049, 0.3353, 0.9799], ["O", 0.6919, 0.2647, 0.5606], ["O", 0.1747, 0.5752, 0.8037], ["Sr", 0.7499, 0.0704, 0.876], ["O", 0.3025, 0.2331, 0.4268], ["O", 0.1073, 0.8348, 0.5541], ["Sr", 0.9125, 0.3911, 0.9167], ["O", 0.5904, 0.8951, 0.4571], ["O", 0.9993, 0.9565, 0.7012], ["O", 0.0368, 0.3349, 0.5043], ["O", 0.9905, 0.397, 0.8542], ["O", 0.109, 0.6979, 0.8787], ["O", 0.4876, 0.1087, 0.5218], ["O", 0.1047, 0.0682, 0.3935], ["Sr", 0.603, 0.8151, 0.5147], ["O", 0.0235, 0.7012, 0.7077], ["Sr", 0.2663, 0.443, 0.4392], ["O", 0.9624, 0.7421, 0.9619], ["O", 0.2007, 0.1269, 0.6634], ["O", 0.9133, 0.4698, 0.776], ["Sr", 0.1221, 0.0221, 0.5945], ["O", 0.3854, 0.3972, 0.4967], ["O", 0.9957, 0.1987, 0.7959], ["O", 0.9282, 0.5074, 0.5723], ["O", 0.0218, 0.2702, 0.6156], ["O", 0.2665, 0.5438, 0.9488], ["O", 0.8678, 0.6755, 0.6388], ["O", 0.2224, 0.0035, 0.4722], ["Hf", 0.0527, 0.6962, 0.4326], ["Sr", 0.7755, 0.8138, 0.9341], ["Sr", 0.2818, 0.6834, 0.8446], ["O", 0.5574, 0.6661, 0.6931], ["O", 0.3995, 0.3541, 0.9799], ["Sr", 0.219, 0.963, 0.7037], ["O", 0.8166, 0.2571, 0.6725], ["O", 0.4922, 0.3718, 0.9044], ["O", 0.0621, 0.2453, 0.9215], ["O", 0.9574, 0.4457, 0.4103], ["Sr", 0.0148, 0.8735, 0.8579], ["O", 0.1792, 0.9575, 0.7688], ["Sr", 0.904, 0.3819, 0.7149], ["Hf", 0.1619, 0.6347, 0.6761], ["O", 0.1672, 0.8248, 0.4173], ["O", 0.5761, 0.7392, 0.9539], ["O", 0.7597, 0.2692, 0.8974], ["Sr", 0.1732, 0.1741, 0.5111], ["Sr", 0.8366, 0.6547, 0.7448], ["Sr", 0.8344, 0.3178, 0.8187], ["O", 0.662, 0.6051, 0.3908], ["Sr", 0.9357, 0.9316, 0.5208], ["Sr", 0.4577, 0.6551, 0.7476], ["Sr", 0.2714, 0.3289, 0.926], ["Sr", 0.0961, 0.3864, 0.7877], ["Sr", 0.7362, 0.8318, 0.8112], ["O", 0.249, 0.6018, 0.5394], ["O", 0.6653, 0.1956, 0.824], ["O", 0.3347, 0.9322, 0.6102], ["Sr", 0.5119, 0.7258, 0.4288], ["O", 0.0926, 0.1353, 0.9848], ["O", 0.7294, 0.3412, 0.4109], ["O", 0.359, 0.7851, 0.7921], ["Sr", 0.9658, 0.1204, 0.6588], ["O", 0.2524, 0.9099, 0.8503], ["O", 0.0212, 0.0977, 0.5459], ["O", 0.0942, 0.4677, 0.678], ["Hf", 0.7082, 0.6403, 0.663], ["Sr", 0.6306, 0.8748, 0.7224], ["Hf", 0.0123, 0.0855, 0.9358], ["O", 0.877, 0.6757, 0.4195], ["Sr", 0.089, 0.2022, 0.8577], ["Hf", 0.6585, 0.137, 0.5261], ["O", 0.4266, 0.0722, 0.8033]]}, "definitions": "The barrier for holes is the channel's valence edge less the insulator's, and that for electrons is the insulator's conduction edge less the channel's. By our own rule, the glass's valence edge passes over one filled level for every 20 anions, which in oxides usually puts it 0.2 to 0.7 eV under the highest, and with nitrogen can put it further. Its conduction edge passes over up to as many empty levels that are spread over fewer than ten atoms.", "run_times": ["r²SCAN and HSE06 on the channel's crystal in our DFT code (8 atoms): 85 s on 16 vCPUs (Intel Xeon).", "melt, quench and vibrations of the glass with PET-MAD, 6 runs (99 atoms): 2,639 to 2,759 s each on 4 vCPUs (AMD EPYC).", "r²SCAN relaxation of the glass in our DFT code, 6 runs (99 atoms): 403 to 711 s each on 16 vCPUs (AMD EPYC).", "levels of the glass in our DFT code, once with HSE06 and twice with dielectric-dependent PBE0, 6 runs (99 atoms): 349 to 619 s each on 16 vCPUs (AMD EPYC).", "melt and quench of the insulator on the channel with PET-MAD, 10 runs (232 atoms): 530 to 2,420 s each on 16 vCPUs (AMD EPYC, Intel Xeon).", "r²SCAN relaxation of the stack in our DFT code, 10 runs (232 atoms): 257 to 887 s each on 16 vCPUs (AMD EPYC, Intel Xeon)."]}